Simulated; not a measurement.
{"formula": "Cu2CdGeTe4", "space_group": "I-42m", "property": "point defect", "of": {"defect": "Cd vacancy"}, "method": {"name": "HSE06 supercell at one k-point, with the atoms held where r²SCAN+rVV10 left them after a search in PBEsol, and corrected for its size", "program": "VASP 6.6.1, with our DFT code for the band gap and the permittivities, our DFT code for the step to the valence-band top, and pydefect 0.10.1 for the correction", "known_error": "This sort of defect wasn't checked systematically, but donors' levels deeper than 0.1 eV were 0.3 eV from measured ones on average, and anion vacancies' 0.5 eV. Any check of this hybrid's levels against measurement, here or in the notes, used r²SCAN's step from the supercell's highest filled level to the valence-band top. None was repeated with the hybrid's own step, which is used here. That step is calculated in our DFT code, and is taken to be the same in VASP."}, "notes": ["Charges from +2 to −2 were calculated, in a supercell of 48 atoms whose images lie 11.4 Å apart. There, at one mean-value k-point, away from Γ, VASP relaxed nine defect structures with PBEsol, and then, with r²SCAN+rVV10, the best at each charge that the defect held. A relaxation stops, often at its first step in the second functional, once it is predicted to gain under 4 meV more in the first or 8 meV in the second, and that gain is counted. One that runs out of steps may have up to 50 meV left. The size correction (after Kumagai and Oba) uses a static permittivity of 13.0 to 13.9 by axis, from our DFT code's perturbation theory with r²SCAN. That functional gives this crystal a direct gap of only 0.22 eV, so the permittivity is a rough one, from a coarse k-mesh that avoids the points of high symmetry.", "At a charge of 0 or above, the vacancy's holes can bond the anions around it in many ways. So further starting structures brought those anions together, or moved one towards the empty site. The most promising new structures, if any, were also relaxed in r²SCAN+rVV10, and count where it finds them clearly lower. A still lower one isn't ruled out.", "The remaining notes are on the crystal's structure and ground state.", "r²SCAN+rVV10 puts Cu's and Ag's filled d levels too high, so such a compound's gap is typically 0.6 to 1.1 eV too narrow, and can close.", "With spin–orbit coupling a gap in r²SCAN+rVV10 is usually too narrow, so it needn't be nearer the real one than the gap without."], "caution": "Some of these results are doubtful; see the notes after them.", "structure": {"cell": {"a": 6.151, "c": 11.914}, "sites": [["Cu", "4d", 0, 0.5, 0.25], ["Cd", "2a", 0, 0, 0], ["Ge", "2b", 0, 0, 0.5], ["Te", "8i", 0.2359, 0.2359, 0.3623]], "relaxed_in": "r²SCAN+rVV10", "starting_structure": "a calculated one from the Materials Project"}, "values": {"host_band_gap_eV": 0.68, "stable_charges": [0, -1, -2], "further_charges_may_be_stable": true, "transition_levels": [{"charges": "0/-1", "above_valence_band_eV": null, "below_conduction_band_eV": null}, {"charges": "-1/-2", "above_valence_band_eV": null, "below_conduction_band_eV": null}]}, "ground_state": {"method": "r²SCAN+rVV10", "program": "our DFT code", "energy_above_hull_meV_per_atom": 13, "magnetic_order": "none"}, "notes_on_the_results": {"notes": ["VASP then ran HSE06 on two of the defect's structures and on the perfect cell, with the atoms held. Those are the states that were stable in r²SCAN or might become so, and the hybrid hasn't tested any other charge. The valence-band top is the perfect cell's highest level, moved by HSE06's own step from its k-point to the true top, and the gap of 0.7 eV is HSE06's by our DFT code. Spin–orbit coupling is left out, and may narrow that gap by up to a few tenths of an eV. The step from the perfect cell's highest filled level to the valence-band top is 0.19 eV, by two HSE06 runs in our DFT code on r²SCAN+rVV10's structures: the perfect supercell at its one k-point, and the crystal's own cell on a k-mesh. Having only one k-point shifts that level, usually downwards through the exact exchange, and counting the step from it cancels that error.", "A carrier is widely spread in the hybrid. In so small a cell its exchange with itself and the size correction then make its level too deep, so that isn't settled. In our tests such acceptors came out 0.15 to 0.35 eV deeper than measured.", "As the Fermi level rises through the gap, the defect's charge goes from 0 to −1, then −2. (0/−1) isn't settled: at a charge of 0, a further hole may well be held like the one before it, but this method can't show by how much. (−1/−2) isn't settled, and came out 0.33 eV above the valence-band top and 0.35 eV below the conduction-band bottom. It isn't known whether the defect can turn positive.", "Counting from the valence-band top, the study from r²SCAN+rVV10's energies, in the same gap, has (0/−1) shallow, about 0.037 eV from the valence-band top by a hydrogen-like model; (−1/−2) shallow, about 0.15 eV from the valence-band top by a hydrogen-like model.", "At a charge of −2, its 4 nearest Te (at first 2.82 Å away) move about 0.25 Å inwards. At a charge of −1, with one unpaired electron, its 4 nearest Te (at first 2.82 Å away) move about 0.25 Å inwards.", "At a charge of −1 a carrier has a wide orbital, which in so small a cell gains up to 0.10 eV too much by exchange with itself, so it may be bound that much less.", "The study in r²SCAN has these doubts, which the hybrid hasn't tested. With the Fermi level at the conduction-band bottom, Cu on Cd's site and a distant vacancy of Cu together cost 0.6 eV less, so there this vacancy may turn into such a pair.", "Separate calculations, on this crystal or similar ones, suggest that, at a charge of 0, −1 or −2, the vacancy may have a lower structure than this search found, in which an atom of another element has left its own site for the empty one. So a level may be off by some tenths of an eV. The values and notes are for the structures that were found, which may persist behind a barrier that wasn't calculated."]}, "run_times": {"this_property": ["Our DFT code, r²SCAN single point, 2 runs (8 atoms): 18 s (75 k-points) and 19 s (200 k-points) on 4 vCPUs (Intel Xeon).", "Our DFT code, r²SCAN single point with band energies, 5 runs (8 atoms): from 10 s (5×5×5 k-mesh, bands at 7 k-points) to 24 s (75 k-points, bands at 4 k-points) on 4 vCPUs, summing to 88 s.", "Our DFT code, HSE06 single point with band energies, 2 runs (8 atoms, 75 k-points): 49 s (bands at 3 k-points) and 61 s (bands at 1 k-point) on 16 vCPUs.", "Our DFT code, HSE06 single point (8 atoms, 75 k-points): 29 s on 16 vCPUs (AMD EPYC).", "Our DFT code, r²SCAN DFPT permittivity and Born charges with their ground state (8 atoms, 32 k-points): 5.6 min on 4 vCPUs (AMD EPYC 9R45).", "Our DFT code, r²SCAN DFPT Γ-point phonons with their ground state (8 atoms, 32 k-points): 66 min on 4 vCPUs (AMD EPYC 7R43).", "pydefect, finite-size charge corrections, 7 runs: 2 to 3 s each on 4 vCPUs (Intel Xeon), summing to 15 s.", "Our DFT code, HSE06 single point of the perfect supercell for the step to the valence-band top (48 atoms, 1 k-point): 53 s on 16 vCPUs (Intel Xeon).", "Our DFT code, HSE06 single point with band edges for the step to the valence-band top (8 atoms, 125 k-points): 98 s on 16 vCPUs (Intel Xeon).", "Its runs, timed or not, include those on the perfect crystal, and the semilocal search for the defect's structures."]}}